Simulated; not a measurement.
{"formula": "Li2CeAs2", "space_group": "P-3m1", "property": "band gap", "method": {"name": "HSE06, without phonons or spin–orbit coupling, but for the values that name the coupling", "program": "dft", "known_error": "In our three tests on gaps that end in an empty f level, HSE06 without spin–orbit coupling lay 0 to 1.1 eV above the measured optical gap."}, "notes": ["The remaining notes are on the crystal's structure and ground state.", "r²SCAN leaves the 4f electron of trivalent Ce at the Fermi level, which can make an insulator a metal. A partly filled 4f shell has several states in r²SCAN, and a calculation can end in one that is up to 0.1 eV per atom above the lowest."], "caution": "The crystal's structure or ground state is in some doubt; see the notes after the results.", "structure": {"cell": {"a": 4.263, "c": 6.844}, "sites": [["Li", "2d", "1/3", "2/3", 0.3775], ["Ce", "1a", 0, 0, 0], ["As", "2d", "1/3", "2/3", 0.768]], "relaxed_in": "r²SCAN", "starting_structure": "a calculated one from the Materials Project"}, "values": {"band_gap_eV": 1.19, "gap_type": "indirect", "valence_top_at": "Γ", "conduction_bottom_at": "H", "least_direct_gap_eV": 1.6, "least_direct_gap_at": "L", "band_gap_with_spin_orbit_eV": 1.12}, "ground_state": {"method": "r²SCAN", "program": "dft", "energy_above_hull_meV_per_atom": 12, "band_gap_eV": 0.77, "magnetic_order": "none"}, "notes_on_the_results": {"notes": ["The gap with spin–orbit coupling is HSE06's, less the 0.07 eV that the coupling takes from the gap in r²SCAN on this structure.", "The remaining notes are on the crystal's structure and ground state.", "Its Ce comes out tetravalent, with no moment, which is doubtful in a compound without N, O, F or Cl: in our tests Ce was trivalent in all 30 such compounds that had a gap and a measured structure, though most of their formulas ask for that. So the real crystal, if it exists, may have moments on Ce, and then a narrower gap or none, whatever the method's usual error."]}, "run_times": {"this_property": ["HSE06 single point with band energies (5 atoms, 196 k-points, bands at 8 k-points): 91 s on 16 vCPUs (AMD EPYC).", "r²SCAN+SOC single point with band energies (5 atoms, 196 k-points, with a search for the band edges over many further k-points): 5 s on 16 vCPUs (Intel Xeon).", "Together these used 26 vCPU-minutes.", "Of these, the runs added for a study of the band edges with spin–orbit coupling (methods run: r²SCAN+SOC) used 80 vCPU-seconds.", "A calculation may also rest on runs that weren't added for it."]}}